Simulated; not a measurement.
{"formula": "NH3SO3", "space_group": "Pbca", "property": "refractive index and optical absorption", "method": {"name": "r²SCAN+rVV10 by independent particles, moved to HSE06's gap, without excitons, local fields, phonons or spin–orbit coupling", "program": "dft", "known_error": "In our tests on three crystals of molecules or rare-gas atoms the refractive index was 6 to 9% too high, partly because their relaxed cells are denser than the measured ones."}, "notes": ["The onsets rest on HSE06's gap, which is too narrow in such crystals, and leave out excitons, which lower a real edge and so take back much of that error, or reverse it. In our two tests, that gap lay 0.3 and 0.4 eV above the measured edge of absorption.", "The remaining notes are on the crystal's structure and ground state.", "In a crystal of molecules, the gap in r²SCAN+rVV10 was typically 35 to 45% narrower than by G₀W₀ in our tests."], "caution": "The crystal's structure or ground state is in some doubt; see the notes after the results.", "structure": {"cell": {"a": 7.962, "b": 9.199, "c": 7.926}, "sites": [["N", "8c", 0.2384, 0.0785, 0.0384], ["H", "8c", 0.145, 0.5724, 0.0953], ["H", "8c", 0.1948, 0.5251, 0.5142], ["H", "8c", 0.2507, 0.6334, 0.9255], ["S", "8c", 0.0905, 0.1713, 0.1677], ["O", "8c", 0.0531, 0.6794, 0.4435], ["O", "8c", 0.0713, 0.0736, 0.3092], ["O", "8c", 0.1737, 0.1929, 0.7028]], "relaxed_in": "r²SCAN+rVV10", "starting_structure": "a calculated one from the Materials Project"}, "values": {"refractive_index_at_long_wavelengths": 1.6, "electronic_permittivity": 2.57, "refractive_index_at_589_nm": 1.61, "refractive_index_at_589_nm_by_polarisation": {"along a": 1.61, "along b": 1.61, "along c": 1.62}, "birefringence_at_long_wavelengths": 0.0, "birefringence_at_589_nm": 0.001, "abbe_number": 81, "onset_of_direct_absorption_at_1_per_μm_eV": 8.84, "onset_above_band_gap_eV": 1.1, "onset_of_direct_absorption_at_10_per_μm_eV": 9.22, "direct_absorption_at_589_nm_per_μm": 0, "efficiency_of_an_ideal_solar_cell_0.5_μm_thick_by_direct_absorption_percent": 0.0}, "measured": ["Measured: refractive index 1.553 (298 K)."], "ground_state": {"method": "r²SCAN+rVV10", "program": "dft", "energy_above_hull_meV_per_atom": 23, "magnetic_order": "none"}, "notes_on_the_results": {"notes": ["Every transition is moved up by 1.36 eV, which makes the least direct gap 7.75 eV, as in HSE06. That is also its band gap, to within 0.02 eV.", "The transition across r²SCAN+rVV10's least direct gap, at Γ, is forbidden or nearly so: its Kane energy 2|p|²/m is under 0.01 eV. The first transition at that point whose mean Kane energy is 1 eV or more lies 1.11 eV higher.", "Direct absorption that is under 1 per μm, but can still matter in a thick piece, begins at the least direct gap of 7.75 eV.", "The polarisations' onsets lie close together: their spread, from where one reaches 1 per μm to where all do, is 0.05 eV.", "Up to 15 eV, the mean ε₂, smoothed by 0.1 eV, has a peak of 4.2 at 11.5 eV.", "The remaining notes are on the crystal's structure and ground state.", "Learned potentials relaxed some other structures of this formula and put them higher, and DFT didn't calculate them, so one may still be lower."]}, "run_times": {"this_property": ["HSE06 single point with band energies (64 atoms, 8 k-points, bands at 5 k-points): 22 s on 16 vCPUs (AMD EPYC).", "r²SCAN+rVV10 single point with independent-particle optics (64 atoms, 36 k-points, 283 bands, k·p interpolation between the k-points): 36 s on 16 vCPUs (AMD EPYC).", "r²SCAN+rVV10 single point with independent-particle optics (64 atoms, 36 k-points, 1 k-point for the optics, 108 empty bands): 21 s on 16 vCPUs (AMD EPYC).", "Together these used 21 vCPU-minutes."]}}